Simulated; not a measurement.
{"formula": "C14H12ClCoN11", "space_group": "P2_1", "property": "orbital make-up of the electronic states", "method": {"name": "r²SCAN+rVV10, with Löwdin's projections of the states", "program": "our DFT code", "known_error": "In our tests on 61 crystals, our DFT code and VASP agreed within 0.05 eV on a centre and 1 point on a share nine times in ten, but another choice of orbitals often changes a share by 10 to 60% of itself, and typically moves a centre by 0.1 eV, or by 0.3 for an early metal's d and 0.7 for a metal's p."}, "notes": ["Our DFT code projects the states on free atoms' orbitals, made orthogonal by Löwdin's method, and our own script averages over energy, so counts and shares are approximate.", "A shell's centre is the mean energy of the middle 80% of its filled states, over all its element's atoms, and its marks are the means around their 10% and 90% points. Its count includes its share of the bonds, so a formally empty shell has one too.", "Energies are from the valence-band top, and states are counted down to −12 eV. A shell may have gaps between its marks, so its centre is a mean and needn't be a level. Weight in a distant band can pull a mark far out, and the centre too.", "The shares of the highest filled and the lowest empty state are means over any states that are degenerate with them. Those within 0.3 eV can differ, since a flatter band nearby can outweigh that state.", "The rest of the states lies in shells that aren't named, such as most elements' outer s, or in no orbital, as between the atoms. Most metals' empty p shells aren't projected on, so their neighbours' counts and shares take in part of that weight.", "The remaining notes are on the crystal's structure and ground state.", "Without a U, the gap in r²SCAN+rVV10 of a compound with moments on an open d shell can be several times too narrow.", "r²SCAN+rVV10 can choose the wrong magnetic order, or give one to a crystal that really has none."], "caution": "Some of these results are doubtful; see the notes after them.", "structure": {"cell": {"a": 7.885, "b": 13.644, "c": 8.059, "beta": 111.52}, "sites": [["Co", "2a", 0.1533, -0.0003, 0.1031], ["C", "2a", 0.0027, 0.5298, 0.6264], ["C", "2a", 0.0836, 0.8568, 0.7517], ["C", "2a", 0.0976, 0.6677, 0.1513], ["C", "2a", 0.1248, 0.1413, 0.5767], ["C", "2a", 0.1158, 0.4556, 0.7382], ["C", "2a", 0.1777, 0.8442, 0.6398], ["C", "2a", 0.2182, 0.1338, 0.4632], ["C", "2a", 0.2055, 0.354, 0.9583], ["C", "2a", 0.2647, 0.8054, 0.2582], ["C", "2a", 0.3087, 0.9583, 0.8361], ["C", "2a", 0.3231, 0.3452, 0.869], ["C", "2a", 0.3629, 0.6406, 0.9256], ["C", "2a", 0.4238, 0.0327, 0.9455], ["C", "2a", 0.4825, 0.6362, 0.8377], ["N", "2a", 0.0056, 0.6119, 0.0474], ["N", "2a", 0.0149, 0.5747, 0.4823], ["N", "2a", 0.0767, 0.4235, 0.8763], ["N", "2a", 0.1378, 0.064, 0.3367], ["N", "2a", 0.1661, 0.9282, 0.8737], ["N", "2a", 0.1978, 0.7225, 0.2808], ["N", "2a", 0.2644, 0.4102, 0.73], ["N", "2a", 0.3282, 0.8827, 0.2538], ["N", "2a", 0.3199, 0.9094, 0.6951], ["N", "2a", 0.3851, 0.0686, 0.0812], ["N", "2a", 0.4248, 0.5745, 0.063], ["H", "2a", 0.0393, 0.3205, 0.2526], ["H", "2a", 0.1103, 0.5578, 0.4276], ["H", "2a", 0.147, 0.1862, 0.6928], ["H", "2a", 0.1554, 0.7955, 0.5286], ["H", "2a", 0.209, 0.316, 0.0767], ["H", "2a", 0.2404, 0.6826, 0.8997], ["H", "2a", 0.3389, 0.1727, 0.4681], ["H", "2a", 0.3238, 0.4242, 0.6381], ["H", "2a", 0.3665, 0.5553, 0.1535], ["H", "2a", 0.4168, 0.9221, 0.6399], ["H", "2a", 0.4428, 0.3008, 0.8937], ["H", "2a", 0.4776, 0.6758, 0.7203], ["Cl", "2a", 0.3388, 0.4804, 0.3859]], "relaxed_in": "r²SCAN+rVV10", "starting_structure": "a measured one from the Crystallography Open Database"}, "values": {"filled_shells": {"Co 3d": {"electrons_per_atom": 7.2, "centre_eV": -1.81, "lower_mark_eV": -5.0, "upper_mark_eV": -0.1}, "C 2p": {"electrons_per_atom": 2.5, "centre_eV": -5.97, "lower_mark_eV": -10.8, "upper_mark_eV": -1.4}, "N 2p": {"electrons_per_atom": 3.6, "centre_eV": -5.57, "lower_mark_eV": -10.8, "upper_mark_eV": -2.1}, "H 1s": {"electrons_per_atom": 0.6, "centre_eV": -7.98, "lower_mark_eV": -11.3, "upper_mark_eV": -5.7}, "Cl 3p": {"electrons_per_atom": 5.7, "centre_eV": -1.83, "lower_mark_eV": -2.3, "upper_mark_eV": -1.5}}, "shares_within_0.3_eV_of_the_valence_band_top_percent": {"Co 3d": 90, "N 2p": 5, "C 2p": 4, "the rest": 1}, "shares_within_0.3_eV_of_the_conduction_band_bottom_percent": {"Co 3d": 90, "C 2p": 7, "N 2p": 2, "the rest": 1}, "shares_of_the_highest_filled_state_percent": {"Co 3d": 84, "N 2p": 9, "C 2p": 6, "the rest": 1}, "shares_of_the_lowest_empty_state_percent": {"Co 3d": 90, "C 2p": 7, "N 2p": 2, "the rest": 1}}, "ground_state": {"method": "r²SCAN+rVV10", "program": "our DFT code", "energy_above_hull_meV_per_atom": 184, "magnetic_order": "antiferromagnetic"}, "notes_on_the_results": {"notes": ["What a shell has below the lowest energy that is counted, as in the 2s bands of N, O and F, is left out, so its count can be short. That limit may run through a band here, so the marks and centres of C 2p, N 2p and H 1s may depend on it.", "The remaining notes are on the crystal's structure and ground state.", "The spins lie 7.2 Å or more apart and hardly couple, so they would be paramagnetic at all but the lowest temperatures."]}, "run_times": {"this_property": ["Our DFT code, r²SCAN+rVV10 single point with density of states (78 atoms, 48 k-points, 256-point k-mesh for the density of states, spin-polarised): 20 min on 16 vCPUs (AMD EPYC)."]}}